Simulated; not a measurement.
{"series": "surface segregation, as the face changes (dopant: Se; crystal: Ge; cover: H)", "what_changes": "the face", "about": "These values are gathered from the members' own records, and the series may have further members that aren't given here. A pair of members is compared in the methods that have both. The methods disagree on it if two put it in opposite orders, each by more than any stated margin, and it's otherwise too close to tell if one is within that margin. Signs are counted likewise. A percentage is null where the mean size is within the margin. Agreement between methods doesn't show that they're right.", "quantities": [{"quantity": "the segregation energy from a deep layer to the lowest site in the outermost layer of the atoms that it replaces, with any cover left in place, in eV", "methods_and_checks": ["Plane-wave PAW DFT on slabs in the DFT code, with no zero-point terms. The structures were relaxed with r²SCAN+rVV10, and any other method is a single point on those. This sort of step missed our check against measurements. Against 6 measured segregation enthalpies on Si(001) and Ge(001), r²SCAN+rVV10 was off by 0.29 eV on average (53% of their mean size), and too low in 4. On the same structures the error was 0.30 eV (53%) in HSE06-D3(BJ), 0.26 eV (47%) in rev-vdW-DF2, 0.28 eV (51%) in RPBE. Of 9 differences over 0.3 eV between those cases, r²SCAN+rVV10 had the right sign in 8, and was off by 0.39 eV (72%) on average. The references are all one laboratory's, from growth that may not have reached equilibrium, and no compound was checked. RPBE has no dispersion term, so can put a state that dispersion binds, as it does a large adsorbed molecule, far too high. The methods' agreement is therefore also counted without it. "], "members": [{"member": "(001)-2×1, in a cell of four dimers", "note": "Its own record lists a doubt.", "r²SCAN+rVV10": -0.93, "HSE06-D3(BJ)": -1.12, "rev-vdW-DF2": -0.77, "RPBE": -0.8}, {"member": "(110)", "note": "Its own record lists a doubt.", "r²SCAN+rVV10": -0.76, "HSE06-D3(BJ)": -0.91, "rev-vdW-DF2": -0.71, "RPBE": -0.82}, {"member": "(111)", "note": "Its own record lists a doubt.", "r²SCAN+rVV10": -0.64, "HSE06-D3(BJ)": -0.77, "rev-vdW-DF2": -0.52, "RPBE": -0.53}], "agreement": {"margin": 0.03, "all methods but RPBE": {"on_each_member's_sign": {"agree": 3, "disagree": 0}, "on_each_pair's_order": {"agree": 3, "disagree": 0}}, "all methods": {"on_each_member's_sign": {"agree": 3, "disagree": 0}, "on_each_pair's_order": {"agree": 2, "disagree": 0, "too_close_to_tell": 1}}, "HSE06-D3(BJ) against r²SCAN+rVV10": {"on_each_member's_sign": {"agree": 3, "disagree": 0}, "on_each_pair's_order": {"agree": 3, "disagree": 0}, "mean_difference": -0.157, "mean_absolute_difference_as_percent_of_the_mean_size": 20.2, "mean_absolute_difference_in_changes_between_members_as_percent_of_their_mean_size": 20.7}, "rev-vdW-DF2 against r²SCAN+rVV10": {"on_each_member's_sign": {"agree": 3, "disagree": 0}, "on_each_pair's_order": {"agree": 3, "disagree": 0}, "mean_difference": 0.11, "mean_absolute_difference_as_percent_of_the_mean_size": 14.2, "mean_absolute_difference_in_changes_between_members_as_percent_of_their_mean_size": 37.9}, "RPBE against r²SCAN+rVV10": {"on_each_member's_sign": {"agree": 3, "disagree": 0}, "on_each_pair's_order": {"agree": 2, "disagree": 0, "too_close_to_tell": 1}, "mean_difference": 0.06, "mean_absolute_difference_as_percent_of_the_mean_size": 12.9, "mean_absolute_difference_in_changes_between_members_as_percent_of_their_mean_size": 65.5}}}, {"quantity": "the segregation energy from a deep layer to the lowest site in the second outermost layer of the atoms that it replaces, with any cover left in place, in eV", "methods_and_checks": ["Plane-wave PAW DFT on slabs in the DFT code, with no zero-point terms. The structures were relaxed with r²SCAN+rVV10, and any other method is a single point on those. This sort of step missed our check against measurements. Against 6 measured segregation enthalpies on Si(001) and Ge(001), r²SCAN+rVV10 was off by 0.29 eV on average (53% of their mean size), and too low in 4. On the same structures the error was 0.30 eV (53%) in HSE06-D3(BJ), 0.26 eV (47%) in rev-vdW-DF2, 0.28 eV (51%) in RPBE. Of 9 differences over 0.3 eV between those cases, r²SCAN+rVV10 had the right sign in 8, and was off by 0.39 eV (72%) on average. The references are all one laboratory's, from growth that may not have reached equilibrium, and no compound was checked. RPBE has no dispersion term, so can put a state that dispersion binds, as it does a large adsorbed molecule, far too high. The methods' agreement is therefore also counted without it. "], "members": [{"member": "(001)-2×1, in a cell of four dimers", "note": "Its own record lists a doubt.", "r²SCAN+rVV10": -0.33, "HSE06-D3(BJ)": -0.41, "rev-vdW-DF2": -0.26, "RPBE": -0.28}, {"member": "(110)", "note": "Its own record lists a doubt.", "r²SCAN+rVV10": -0.46, "HSE06-D3(BJ)": -0.54, "rev-vdW-DF2": -0.51, "RPBE": -0.67}, {"member": "(111)", "note": "Its own record lists a doubt.", "r²SCAN+rVV10": -0.58, "HSE06-D3(BJ)": -0.74, "rev-vdW-DF2": -0.54, "RPBE": -0.53}], "agreement": {"margin": 0.03, "all methods but RPBE": {"on_each_member's_sign": {"agree": 3, "disagree": 0}, "on_each_pair's_order": {"agree": 2, "disagree": 0, "too_close_to_tell": 1}}, "all methods": {"on_each_member's_sign": {"agree": 3, "disagree": 0}, "on_each_pair's_order": {"agree": 2, "disagree": 1}}, "HSE06-D3(BJ) against r²SCAN+rVV10": {"on_each_member's_sign": {"agree": 3, "disagree": 0}, "on_each_pair's_order": {"agree": 3, "disagree": 0}, "mean_difference": -0.107, "mean_absolute_difference_as_percent_of_the_mean_size": 23.4, "mean_absolute_difference_in_changes_between_members_as_percent_of_their_mean_size": 32.0}, "rev-vdW-DF2 against r²SCAN+rVV10": {"on_each_member's_sign": {"agree": 3, "disagree": 0}, "on_each_pair's_order": {"agree": 2, "disagree": 0, "too_close_to_tell": 1}, "mean_difference": 0.02, "mean_absolute_difference_as_percent_of_the_mean_size": 11.7, "mean_absolute_difference_in_changes_between_members_as_percent_of_their_mean_size": 48.0}, "RPBE against r²SCAN+rVV10": {"on_each_member's_sign": {"agree": 3, "disagree": 0}, "on_each_pair's_order": {"agree": 2, "disagree": 1}, "mean_difference": -0.0367, "mean_absolute_difference_as_percent_of_the_mean_size": 22.6, "mean_absolute_difference_in_changes_between_members_as_percent_of_their_mean_size": 104.0}}}, {"quantity": "the segregation energy from a deep layer to a bare top site, whose covering atom goes to the gas as half a molecule, in eV", "methods_and_checks": ["Plane-wave PAW DFT on slabs in the DFT code, with no zero-point terms. The structures were relaxed with r²SCAN+rVV10, and any other method is a single point on those. This sort of step missed our check against measurements. Against 6 measured segregation enthalpies on Si(001) and Ge(001), r²SCAN+rVV10 was off by 0.29 eV on average (53% of their mean size), and too low in 4. On the same structures the error was 0.30 eV (53%) in HSE06-D3(BJ), 0.26 eV (47%) in rev-vdW-DF2, 0.28 eV (51%) in RPBE. Of 9 differences over 0.3 eV between those cases, r²SCAN+rVV10 had the right sign in 8, and was off by 0.39 eV (72%) on average. The references are all one laboratory's, from growth that may not have reached equilibrium, and no compound was checked. RPBE has no dispersion term, so can put a state that dispersion binds, as it does a large adsorbed molecule, far too high. The methods' agreement is therefore also counted without it. "], "members": [{"member": "(001)-2×1, in a cell of four dimers", "note": "Its own record lists a doubt. The program warned of one of its states in HSE06-D3(BJ).", "r²SCAN+rVV10": -1.29, "HSE06-D3(BJ)": -1.32, "rev-vdW-DF2": -1.2, "RPBE": -1.29}, {"member": "(110)", "note": "Its own record lists a doubt.", "r²SCAN+rVV10": -1.24, "HSE06-D3(BJ)": -1.33, "rev-vdW-DF2": -1.08, "RPBE": -1.31}, {"member": "(111)", "note": "Its own record lists a doubt.", "r²SCAN+rVV10": -1.34, "HSE06-D3(BJ)": -1.39, "rev-vdW-DF2": -1.22, "RPBE": -1.32}], "agreement": {"margin": 0.03, "all methods but RPBE": {"on_each_member's_sign": {"agree": 3, "disagree": 0}, "on_each_pair's_order": {"agree": 1, "disagree": 0, "too_close_to_tell": 2}}, "all methods": {"on_each_member's_sign": {"agree": 3, "disagree": 0}, "on_each_pair's_order": {"agree": 0, "disagree": 0, "too_close_to_tell": 3}}, "HSE06-D3(BJ) against r²SCAN+rVV10": {"on_each_member's_sign": {"agree": 3, "disagree": 0}, "on_each_pair's_order": {"agree": 2, "disagree": 0, "too_close_to_tell": 1}, "mean_difference": -0.0567, "mean_absolute_difference_as_percent_of_the_mean_size": 4.4, "mean_absolute_difference_in_changes_between_members_as_percent_of_their_mean_size": 60.0}, "rev-vdW-DF2 against r²SCAN+rVV10": {"on_each_member's_sign": {"agree": 3, "disagree": 0}, "on_each_pair's_order": {"agree": 2, "disagree": 0, "too_close_to_tell": 1}, "mean_difference": 0.123, "mean_absolute_difference_as_percent_of_the_mean_size": 9.6, "mean_absolute_difference_in_changes_between_members_as_percent_of_their_mean_size": 70.0}, "RPBE against r²SCAN+rVV10": {"on_each_member's_sign": {"agree": 3, "disagree": 0}, "on_each_pair's_order": {"agree": 0, "disagree": 0, "too_close_to_tell": 3}, "mean_difference": -0.0167, "mean_absolute_difference_as_percent_of_the_mean_size": 2.3, "mean_absolute_difference_in_changes_between_members_as_percent_of_their_mean_size": 90.0}}}]}